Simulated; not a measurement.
{"formula": "C24H22I6S6", "space_group": "P-1", "property": "relaxed structure and formation energy", "method": {"name": "r²SCAN+rVV10", "program": "dft", "known_error": "On molecular and organic crystals with hydrogen in our tests, none with a Hubbard U, it put 14 formation energies 0.1 eV per atom below their measured enthalpies, and made volumes 5% too small, on average. Its competing phases and elements may have used any of our builds. Put on one zero, their energies agreed within 0.13 meV per atom in nine of ten, but about one magnetic run in fifty ended in another state."}, "notes": ["The values with spin–orbit coupling rest on a further run, with no atom moved. All the others leave it out.", "The hull is built from a list of measured and predicted phases of these elements, in the same method. Most of those were relaxed by a learned potential and then loosely by DFT, which in a few left the potential's cell as it was.", "The formation energy leaves out zero-point energy, which matters with so much hydrogen.", "The cohesive energy is relative to free atoms, and not to free molecules.", "An organic compound can lie far above the hull and still keep, since its bonds change only over high barriers.", "The groups are judged by their atoms' distances, and leave out bonds to metals.", "A label such as C1 counts that element's sites, in the structure's order.", "The formation energy is relative to graphite, H₂ molecules, orthorhombic S₈ and solid I₂.", "Our list of phases has no other structure of this formula, so none was compared.", "With spin–orbit coupling a gap in r²SCAN+rVV10 is usually too narrow, so it needn't be nearer the real one than the gap without."], "caution": "Some of these results are doubtful; see the notes after them.", "values": {"formation_energy_eV_per_atom": 0.008, "energy_above_hull_meV_per_atom": 130, "cohesive_energy_eV_per_atom": 4.54, "band_gap_eV": 1.04, "gap_is_direct": false, "least_direct_gap_eV": 1.06, "density_g_per_cm3": 2.42, "volume_Å3_per_atom": 14.93, "magnetic_order": "none", "formation_energy_with_spin_orbit_eV_per_atom": 0.009, "band_gap_with_spin_orbit_eV": 0.93, "least_direct_gap_with_spin_orbit_eV": 0.95, "covalent_groups_of_non_metals_per_formula_unit": {"C24H22S6": 1, "I3": 2}, "dimensions_of_bonding": 0, "is_polar": false, "nearest_neighbours_Å": {"C–H": 1.08, "C–C": 1.38, "C–S": 1.69, "I–I": 2.91}, "neighbours": {"C1, C2, C8, C10 and C11": "1 H at 1.08 to 1.09 Å and 2 C at 1.39 to 1.40 Å (C–C–C 120°)", "C3 and C4": "3 C at 1.38 to 1.49 Å", "C5 and C7": "1 C at 1.38 to 1.43 Å and 2 S at 1.70 to 1.73 Å", "C6": "3 H at 1.09 Å and 1 S at 1.80 Å", "C9": "2 C at 1.38 and 1.49 Å (125° apart) and 1 S at 1.69 Å", "C12": "3 H (2 at 1.09 and 1 at 1.10 Å) and 1 C at 1.49 Å", "H1, H2, H3, H4, H5, H6, H7, H8, H9, H10 and H11": "1 C at 1.08 to 1.10 Å", "S1, S2 and S3": "2 C at 1.69 to 1.80 Å (96 to 102° apart)", "I1 and I3": "1 I at 2.91 to 2.96 Å", "I2": "2 I at 2.91 and 2.96 Å (176° apart)"}, "lowest_mixture_of_other_formulas": [{"formula": "CH4", "space_group": "I-43m", "share_of_atoms": 0.474, "formation_energy_eV_per_atom": -0.258, "structure_is_from": "the Materials Project"}, {"formula": "C", "share_of_atoms": 0.319}, {"formula": "I2", "share_of_atoms": 0.103}, {"formula": "S", "share_of_atoms": 0.103}], "energy_above_that_mixture_meV_per_atom": 130}, "structure": {"cell": {"a": 7.555, "b": 10.783, "c": 11.995, "alpha": 103.02, "beta": 103.76, "gamma": 106.18}, "sites": [["C", "2i", 0.02, 0.1151, 0.194], ["C", "2i", 0.0306, 0.8983, 0.7041], ["C", "2i", 0.0442, 0.0645, 0.4982], ["C", "2i", 0.0993, 0.0852, 0.3909], ["C", "2i", 0.0944, 0.1867, 0.5942], ["C", "2i", 0.1422, 0.3381, 1.0023], ["C", "2i", 0.1778, 0.378, 0.7894], ["C", "2i", 0.2005, 0.113, 0.1873], ["C", "2i", 0.2403, 0.4415, 0.7107], ["C", "2i", 0.283, 0.0876, 0.3855], ["C", "2i", 0.3326, 0.1011, 0.2836], ["C", "2i", 0.3365, 0.5905, 0.7398], ["H", "2i", -0.0121, 0.2761, 0.9619], ["H", "2i", 0.0831, 0.8745, 0.8803], ["H", "2i", 0.1728, 0.9, 0.6995], ["H", "2i", 0.1717, 0.3915, 0.0973], ["H", "2i", 0.2336, 0.2763, 0.994], ["H", "2i", 0.2394, 0.1203, 0.107], ["H", "2i", 0.2302, 0.6411, 0.7452], ["H", "2i", 0.3849, 0.0778, 0.4608], ["H", "2i", 0.4493, 0.6311, 0.8282], ["H", "2i", 0.4017, 0.6148, 0.672], ["H", "2i", 0.4735, 0.1007, 0.2782], ["S", "2i", 0.0689, 0.2039, 0.7343], ["S", "2i", 0.2013, 0.3362, 0.572], ["S", "2i", 0.2061, 0.4701, 0.9342], ["I", "2i", 0.2664, 0.5574, 0.3864], ["I", "2i", 0.374, 0.7215, 0.2299], ["I", "2i", 0.4687, 0.8663, 0.0618]], "relaxed_in": "r²SCAN+rVV10", "before_relaxation": {"source": "a measured one from the Crystallography Open Database", "space_group": "P-1", "cell": {"a": 7.655, "b": 10.867, "c": 12.082, "alpha": 103.44, "beta": 102.75, "gamma": 105.89}, "sites": [["C", "2i", 0.0139, 0.1156, 0.1965], ["C", "2i", 0.0324, 0.8983, 0.7014], ["C", "2i", 0.0444, 0.0612, 0.4975], ["C", "2i", 0.0948, 0.0838, 0.3886], ["C", "2i", 0.096, 0.1869, 0.5938], ["C", "2i", 0.1402, 0.3369, 0.9995], ["C", "2i", 0.1794, 0.3766, 0.7869], ["C", "2i", 0.189, 0.1128, 0.1877], ["C", "2i", 0.2362, 0.4377, 0.7078], ["C", "2i", 0.2728, 0.0839, 0.3801], ["C", "2i", 0.3174, 0.0999, 0.2788], ["C", "2i", 0.3337, 0.5862, 0.7355], ["H", "2i", 0.0077, 0.2838, 0.9621], ["H", "2i", 0.0718, 0.8735, 0.865], ["H", "2i", 0.1495, 0.8954, 0.6936], ["H", "2i", 0.1622, 0.3773, 0.0832], ["H", "2i", 0.216, 0.2804, 0.9891], ["H", "2i", 0.2204, 0.1198, 0.1188], ["H", "2i", 0.24, 0.6277, 0.7171], ["H", "2i", 0.3596, 0.0734, 0.4412], ["H", "2i", 0.4051, 0.6249, 0.8187], ["H", "2i", 0.4185, 0.6009, 0.6882], ["H", "2i", 0.4369, 0.102, 0.2723], ["S", "2i", 0.0731, 0.204, 0.7331], ["S", "2i", 0.2002, 0.3325, 0.5713], ["S", "2i", 0.2052, 0.467, 0.932], ["I", "2i", 0.2683, 0.57, 0.3923], ["I", "2i", 0.3756, 0.7226, 0.2319], ["I", "2i", 0.4719, 0.8618, 0.0651]]}}, "measured": ["Measured at an unlisted temperature: a = 7.655 Å, b = 10.867 Å, c = 12.082 Å, α = 103.44°, β = 102.75° and γ = 105.89° (Rimbaud et al., Acta Crystallographica C, 1998; COD 2007243). The relaxed volume is 3.3% smaller. In the measured cell, the relaxed fractional coordinates put every atom but H within 0.14 Å of its measured place, and every H within 0.37 Å. A measured place of H is often rough, above all where it was found with X-rays, which hardly see H and put it too near the atom that it is bonded to."], "notes_on_the_results": {"notes": ["DFT reaches this structure both by itself and after a learned potential has taken the relaxation's first steps. No distortion of lower symmetry was looked for, except any that an order of spins or orbitals brings, so the crystal may be unstable against one.", "The strongest bonds, judged by their lengths, form separate C₂₄H₂₂S₆ and I₃ groups, and the shortest contact between those is H–H at 2.39 Å. That joins two of one kind of part, and not parts of different kinds. Between atoms other than H it is I–I at 3.50 Å.", "No moments survive from a start with parallel spins.", "The band gap is indirect, from a point near k = (0.14, 0.21, −0.24) to a point near k = (0.28, 0.04, 0.07). At their nearest, the two edges' k-points lie 0.23 Å⁻¹ apart. The least direct gap lies at a point near k = (0.18, 0.22, −0.26). Here k is in the reciprocal axes of the conventional cell.", "In our tests on crystals of molecules, so narrow a gap in r²SCAN+rVV10 was typically 25 to 40% narrower than HSE06's, which may itself be too narrow."]}, "run_times": {"relaxation_and_ground_state": ["The learned potential PET-MAD, first guess at the structure, which DFT may not use (58 atoms): 50 s on 4 vCPUs (AMD EPYC).", "r²SCAN+rVV10 single point, 3 runs (58 atoms, 12 k-points): from 12 s (spin-polarised) to 13 s on 16 vCPUs, summing to 38 s.", "r²SCAN+rVV10 relaxation, 4 runs (58 atoms): from 21 s (60 k-points, 2 steps) to 55 s (24 k-points, 15 steps) on 16 vCPUs (AMD EPYC), summing to 2.1 min.", "r²SCAN+rVV10 single point with band energies, 3 runs (58 atoms, 12 k-points): from 12 s (bands at 30 k-points) to 40 s (bands at 84 k-points) on 16 vCPUs, summing to 68 s.", "r²SCAN+rVV10+SOC single point with band energies, 2 runs (58 atoms, 12 k-points): 31 s (with a search for the band edges over many further k-points) and 86 s (bands at 15 k-points) on 16 vCPUs (Intel Xeon).", "Together these used 97 vCPU-minutes."]}}